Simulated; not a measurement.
{"formula": "Ce2InS5", "space_group": "Pbam", "property": "altermagnetism and spin splitting", "method": {"name": "r²SCAN", "program": "The DFT code and BoltzTraP2 26.3.1", "known_error": "Its classing of a given order agreed with a second analysis for all 137 antiferromagnets in our tests, and r²SCAN overstated the largest splitting by 40% in the one metal that we set against photoemission (Yang et al., arXiv:2405.12575)."}, "notes": ["The remaining notes are on the crystal's structure and ground state.", "r²SCAN leaves the 4f electron of trivalent Ce at the Fermi level, which can make an insulator a metal. A partly filled 4f shell has several states in r²SCAN, and a calculation can end in one that is up to 0.1 eV per atom above the lowest.", "r²SCAN can give a metal moments that are too large, or that the real one lacks, and can choose the wrong order."], "caution": "Some of these results are doubtful; see the notes after them.", "structure": {"cell": {"a": 7.701, "b": 11.579, "c": 3.919}, "sites": [["Ce", "4g", 0.0288, 0.3243, 0], ["In", "2b", 0, 0, 0.5], ["S", "2d", 0, 0.5, 0.5], ["S", "4g", 0.1707, 0.0943, 0], ["S", "4h", 0.18, 0.8029, 0.5]], "relaxed_in": "r²SCAN", "starting_structure": "a calculated one from the Alexandria database"}, "values": {"is_altermagnet": true, "largest_spin_moment_within_a_sphere_μB": 0.57, "wave_type": "d", "mean_splitting_in_the_top_1_eV_of_filled_states_eV": 0.007, "mean_splitting_in_the_bottom_1_eV_of_empty_states_eV": 0.004, "largest_splitting_in_those_filled_states_eV": 0.043, "largest_spin_polarisation_of_a_current_percent": 8, "is_clearly_below_other_sorts_of_order": false, "best_other_order_less_best_altermagnet_meV_per_magnetic_atom": 0.1}, "ground_state": {"method": "r²SCAN", "program": "dft", "energy_above_hull_meV_per_atom": 32, "magnetic_order": "antiferromagnetic", "kind_of_order_is_decided_in_this_method": false}, "notes_on_the_results": {"notes": ["In the calculated order, spins are parallel out to 4.09 Å, and opposed in all of the Ce–Ce pairs at 4.22 Å and in none at 5.67 Å. The real crystal's pattern can be another.", "It is an altermagnet, of d-wave type. No translation or inversion takes one spin's atoms to the other's, but a twofold screw rotation does. So the two spins' bands are split, with a sign that changes across two surfaces through Γ. Of the orders that were searched, the best that isn't an altermagnet lies within 4 meV per Ce of it, which is too close to rank. That compares the best order of each sort on the structure and k-points of the search's rougher runs, and so leaves out what each gains by relaxing. An order that alternates from cell to cell is no altermagnet. For each of the 7 distinct ways to double the cell, the one that is most like this order was also run, with no atom moved from this order's own relaxed structure. The lowest of those, which alternates across the (010) planes, lies within 4 meV per Ce of it, which is too close to rank. The energy that is given for the best other order counts the lowest of the doubled cells too.", "The splittings leave out spin–orbit coupling, and are between each band and the same band of the other spin at its k-point. A mean splitting is over a mesh of 251 k-points that is skewed to keep off the planes where symmetry allows no splitting. The largest splitting found in the top 1 eV of the filled states is 0.043 eV, between −0.91 and −0.87 eV from the Fermi level, at a point near k = (0.3, 0.32, 0.28). Bands are paired in order of energy, which understates a splitting where they cross. By BoltzTraP2, at 300 K and with one relaxation time for both spins, a current is polarised by up to 8%, one way roughly along [3 2 0] and the other way roughly along [3 −2 0]. Here k is in the reciprocal axes of the conventional cell.", "The remaining notes are on the crystal's structure and ground state.", "The magnetic order is undecided, since the lowest states are too close to rank with confidence."]}, "run_times": {"this_property": ["r²SCAN single point with band energies (16 atoms, 300 k-points, bands at 125 k-points, spin-polarised): 55 s on 16 vCPUs (Intel Xeon).", "BoltzTraP2, band interpolation and Boltzmann transport for one spin (16 atoms, 10 bands, 170 irreducible k-points): 2 s on 16 vCPUs (AMD EPYC).", "r²SCAN single point, 8 runs (spin-polarised): from 30 s (16 atoms, 192 k-points) to 85 s (32 atoms, 96 k-points) on 16 vCPUs (Intel Xeon), summing to 7.1 min.", "Together these used 2.1 vCPU-hours."]}}